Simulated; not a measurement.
{"title": "A matched pair for the selective deposition of HfO₂: HfCl₄, with BuSH as the inhibitor, on Cu(111) and on TiO₂", "precursor": "HfCl₄ [hafnium tetrachloride]", "inhibitor": "BuSH [butanethiol]", "co-reactant": "H₂O [water]", "series": ["Selective deposition: HfCl₄ [hafnium tetrachloride], after each inhibitor, on two surfaces. The first is bare Cu(111), and the second is amorphous TiO₂ with 4.1 OH per nm²", "Selective deposition: HfCl₄ [hafnium tetrachloride], after BuSH [butanethiol], on two surfaces. The first is bare Cu(111), and the second is each member in turn"], "method": "Plane-wave PAW DFT, on periodic slabs. Learned potentials quenched any glass and proposed the poses and paths, and r²SCAN+rVV10 refined the lowest, so it gives the structures, bond lengths and charges. The other functionals' energies are single points on those structures, with hybrids only where the slab has a gap. A lower pose or path may exist, and only a few sorts of first reaction were searched. On a layer those were up to three sorts at what is left of the surface, and one attack on the inhibitor.", "known_errors": "Such calculations failed our test of whether they predict a measured selectivity. A kinetic rule, which we fixed beforehand, turned their energies into a call of growth on one surface, on the other, or with no selectivity. It was right for 22 of 50 published cases (44%), where always saying “no selectivity” is right for 25. Of the 25 selective cases it got 6 and had 3 backwards, and it called 9 of the other 25 selective. Where all the functionals agreed it was right for 19 of 38. On 24 further cases it got 11, as does that same guess. This tests the slabs, the energies and that rule together, and says nothing of any one energy's accuracy. The simpler comparisons of rates that are given here weren't tested themselves, and neither they nor the methods' agreement should be read as a forecast of whether or where a film grows. Each surface is one small, ideal patch, which is taken to stay as it is. A rate is that of the most reactive site that was found, however scarce, so a face with few such sites can seem as reactive as one with many. Steps, grain boundaries, dirt, later reactions, the precursor's decomposition in the gas and the growth of nuclei are left out, so a ratio of first steps' rates isn't a film's selectivity. This method's transition states missed our check against measurements: r²SCAN+rVV10 put 18 of 19, mostly of small molecules on silicon and metals, lower against the gas than experiments do, and was off by 0.38 eV on average (76% of their mean size, or 3.7 decades in a rate at 250 °C), and rev-vdW-DF2 by 0.30 eV (59%). A second check judged r²SCAN+rVV10's mean errors by pass marks that we fixed beforehand. Its measurements are mostly of small molecules, and its desorptions mostly of weakly bound ones, near 200 K. The 55 free-energy barriers to desorption from metals were 22% off, mostly too high, which passes, but is no better than guessing one value for all (rev-vdW-DF2 was 30% off, mostly too low, and misses). Without Au and Ag r²SCAN+rVV10's error is 32%, which would miss. The 31 on bare oxides and graphite were 18% off, which passes (rev-vdW-DF2 was 29% off, and misses). The 20 prefactors of desorption were 1.5 decades off, mostly too high, which only just passes, but is no better than guessing one value for all. The 16 free-energy barriers to a first reaction on metals were 26% off, mostly too low, which misses (rev-vdW-DF2 was 26% off, mostly too low, and misses). The 14 free-energy barriers to a layer's decomposition on metals were 51% off, mostly too high, which misses, and is no better than guessing one value for all (rev-vdW-DF2 was 50% off, and misses). The worst was four times too high, in a perfect layer that left its fragments no free site, and 3 more layers gave no value. The 10 chances that a precursor reacts at a collision were 4.2 decades off, too high in 8, which misses, and is no better than guessing one value for all (rev-vdW-DF2 was 4.0 decades off, too high in 8, and misses). About half of those references are our estimates from the dose that saturates a face, whereas the calculation is for its best site. The 12 chances that H₂ or CH₄ reacts at a collision with a metal were 1.6 decades off, too high in 12, which passes (rev-vdW-DF2 was 1.0 decades off, too high in 10, and passes). The 43 full layers' densities were 27% off, which misses. On metals the outcome was right for 42 of 43 molecules that react on heating, and 18 of 27 that leave whole, which misses. Another 5 of its slowest cases hadn't ended. No rate was checked for a precursor of Mo, Ru or Hf, on a native oxide, or for any precursor on a layer.", "definitions": "Energies are electronic ones, in eV, with no zero-point term. A binding energy, a top and a reaction energy count from the surface and the molecule apart, and are negative where they lie lower. A reaction's top is its highest saddle, or what stands in for one, and its products may lie higher still. Its barrier is that top above the whole molecule's bound state, as it's given. No barrier was searched between that state and the gas or a path's start, so the desorption barrier is taken as the binding's size. A reaction's values are those of the site where its path was followed, and its product may lie lower at another. A table of the fastest reaction's rates takes each method's own fastest at each temperature. But on a layer each reaction's way in from the gas was followed too, and gives the top where it's the harder step. A layer's loss counts from the intact layer, with any co-reactant apart. It's that of one of the better-held molecules, so a weaker one may go sooner, and the last ones later. A method that has no value for it is given r²SCAN+rVV10's in the fates. Those and the uptakes are a freshly dosed layer's, before any co-reactant. A star marks what is bound to the surface, and ·H a molecule or ligand that has taken up a hydrogen.", "rates": {"about": "Rates are by transition-state theory, from each named method's energies on r²SCAN+rVV10's structures, with a value for each temperature. The spread is the range of the methods' logarithms. rev-vdW-DF2 and optB88-vdW are close kin, so their agreement shows little. Gases are ideal, with their translation, rigid rotation, symmetry number and spin. Calculated vibrations are r²SCAN+rVV10's harmonic ones, of the whole molecule and of the surface's light atoms that it engages. A small imaginary one counts as real, and any under 50 cm⁻¹ is raised to that. Vibrations from the clean face are r²SCAN+rVV10's harmonic ones for the same sort of state without the inhibitor, so they leave out any entropy that crowding takes. Estimated vibrations come from a rule of ours, which turns a gas's rigid motions into soft vibrations and is fitted to calculated ones, so their prefactors are only typical ones. On 919 calculated states, most of them outside that fit, it misses the free energy's thermal part by 12% on average (about 13-fold in a rate at 280 °C), and by far more with bulky ligands, so it's shifted to match a like calculated state where there is one. Every site is taken to cover 0.2 nm², to match the calculated one, to ignore its neighbours and to trap each molecule that strikes it while it's empty. Desorption follows from that by detailed balance. “At once” marks a constant over kT/h, about 10¹³ s⁻¹, where this theory fails and no spread is given. A reaction's rate is how fast an unreacted site is converted for good, if that were its only reaction. A product can fall back until its by-product leaves, or until a further step uses it up, which is assumed to take a second. Only the time that a site spends unreacted is counted, so a rate can exceed that step's. A layer's group that leaves as a molecule counts as lost only once it's in the gas. An H atom that splits off an arriving molecule on a metal is assumed not to return. The rate includes the wait for a molecule, so it can't exceed the collisions, and methods that all reach that limit may still differ on the barrier. Tunnelling, other conformers and a weakly bound molecule's free gliding are left out, so the spread isn't the whole error. These are single steps on an ideal face, and not rates of growth.", "celsius": [150, 250, 350], "pressures_Pa": {"precursor": 10, "inhibitor": 100, "co-reactant": 100}}, "surfaces": {"Cu(111)": {"is": "bare Cu(111)", "work_function_eV": {"r²SCAN+rVV10": 4.93}}, "TiO₂": {"is": "amorphous TiO₂ with 4.1 OH per nm²", "note": "This is one patch of 1.5 nm² of one glass, whose sites differ from each other and from other patches'. It has a hollow about 5 Å deep. In r²SCAN+rVV10 its three water molecules gain 1.35, 1.05 and 0.44 eV in turn, so the last is too weakly bound to stay even in moist air, and the second would probably desorb in a hot, dry reactor.", "slab's_band_edges_from_the_vacuum_eV": {"r²SCAN+rVV10": {"highest_filled": -7.82, "lowest_empty": -4.6}, "HSE06-D3(BJ)": {"highest_filled": -8.55, "lowest_empty": -4.15}}}}, "precursor_on_the_clean_surfaces": {"Cu(111)": {"cell": "0.88 nm², 64 atoms before the gas, 4×4 k-points and 510 eV", "whole_molecule": {"held_by": "4 bonds between its Hf and the face's Cu and 3 bonds between its Cl and the face's Cu", "shortest_distances_Å": {"its Hf to the face's Cu": 2.51, "its Cl to the face's Cu": 2.43}, "its_most_stretched_bond": "Hf–Cl, by 8%", "bader_charge_of_the_bound_molecule_e": -0.3, "binding_energy_eV": {"r²SCAN+rVV10": -1.24, "rev-vdW-DF2": -0.72, "optB88-vdW": -0.78, "spread": "0.52 eV (42%)"}, "vibrations": "calculated", "desorption": {"log10_prefactor_per_second_at_250_C": 16.5, "log10_rate_constant_per_second": {"r²SCAN+rVV10": [3.0, 5.6, 7.4], "rev-vdW-DF2": [9.2, 10.6, 11.6], "optB88-vdW": [8.5, 10.1, 11.1], "spread": [6.2, 5.0, 4.2]}}}, "fastest_reaction_by_r²SCAN+rVV10_at_250_C": {"equation": "HfCl₄ → HfCl₃* + Cl*", "doubts": ["Some of these results are doubtful; see the notes after them."], "sort": "scission of its Hf–Cl bond", "lengths_at_its_top_Å": {"Hf–Cl, parting": 2.95}, "bader_charge_of_the_gas's_atoms_at_its_end_e": -0.21, "reaction_energy_eV": {"r²SCAN+rVV10": -1.19, "rev-vdW-DF2": -0.71, "optB88-vdW": -0.77, "spread": "0.48 eV (40%)"}, "vibrations": "calculated", "log10_prefactor_per_second_at_250_C": 12.8, "notes_on_the_results": {"doubts": ["By r²SCAN+rVV10 at 250 °C its product mostly falls back, so its rate rests on the assumed further step, and would be higher if that is quicker, as when its parts move apart on the metal or one of them desorbs."]}}}, "TiO₂": {"cell": "1.46 nm², 117 atoms before the gas, 1×1 k-points and 540 eV", "whole_molecule": {"held_by": "2 bonds between its Hf and the face's O and 1 bond between its Cl and the face's Ti", "shortest_distances_Å": {"its Hf to the face's O": 2.14, "its Cl to the face's Ti": 2.54}, "its_most_stretched_bond": "Hf–Cl, by 15%", "bader_charge_of_the_bound_molecule_e": -0.06, "binding_energy_eV": {"r²SCAN+rVV10": -2.11, "rev-vdW-DF2": -1.74, "optB88-vdW": -1.96, "HSE06-D3(BJ)": -2.34, "ωB97M-V": -2.22, "spread": "0.60 eV (28%)"}, "vibrations": "calculated", "desorption": {"log10_prefactor_per_second_at_250_C": 17.7, "log10_rate_constant_per_second": {"r²SCAN+rVV10": [-6.1, -1.5, 1.5], "rev-vdW-DF2": [-1.6, 2.1, 4.6], "optB88-vdW": [-4.2, 0.0, 2.8], "HSE06-D3(BJ)": [-8.8, -3.7, -0.3], "ωB97M-V": [-7.3, -2.5, 0.7], "spread": [7.2, 5.8, 4.9]}}}, "fastest_reaction_by_r²SCAN+rVV10_at_250_C": {"equation": "O–H* + HfCl₄ → O–HfCl₃* + HCl", "sort": "exchange of its Cl with the face's O–H", "lengths_at_its_top_Å": {"O–H, parting": 1.42, "H–Cl, forming": 1.43, "Hf–O, forming": 2.1}, "reaction_energy_with_the_by_product_in_the_gas_eV": {"r²SCAN+rVV10": -1.1, "rev-vdW-DF2": -0.93, "optB88-vdW": -1.07, "HSE06-D3(BJ)": -1.35, "ωB97M-V": -1.19, "spread": "0.42 eV (38%)"}, "desorption_barrier_of_the_by_product_eV": {"r²SCAN+rVV10": 0.54, "rev-vdW-DF2": 0.43, "optB88-vdW": 0.53, "HSE06-D3(BJ)": 0.5, "ωB97M-V": 0.54, "spread": "0.11 eV (20%)"}, "vibrations": "calculated and estimated", "log10_prefactor_per_second_at_250_C": 13.0}, "other_reactions": [{"equation": "HfCl₄ → HfCl₃* + Cl*", "r²SCAN+rVV10": {"reaction_energy_eV": -1.79}, "notes_on_the_results": {"doubts": ["At 250 °C its product mostly falls back."]}}]}}, "inhibitor_on_the_clean_surfaces": {"Cu(111)": {"cell": "0.88 nm², 64 atoms before the gas, 4×4 k-points and 510 eV", "whole_molecule": {"held_by": "1 bond between its S and the face's Cu", "shortest_distances_Å": {"its S to the face's Cu": 2.34}, "bader_charge_of_the_bound_molecule_e": 0.05, "binding_energy_eV": {"r²SCAN+rVV10": -1.14, "rev-vdW-DF2": -0.9, "optB88-vdW": -1.0, "spread": "0.24 eV (21%)"}, "vibrations": "calculated", "desorption": {"log10_prefactor_per_second_at_250_C": 17.3, "log10_rate_constant_per_second": {"r²SCAN+rVV10": [4.6, 7.0, 8.7], "rev-vdW-DF2": [7.4, 9.3, 10.6], "optB88-vdW": [6.3, 8.4, 9.9], "spread": [2.8, 2.3, 1.9]}}}, "fastest_reaction_by_r²SCAN+rVV10_at_250_C": {"equation": "BuSH → SBu* + H*, by S–H scission", "doubts": ["Some of these results are doubtful; see the notes after them."], "sort": "scission of its S–H bond", "lengths_at_its_top_Å": {"S–H, parting": 1.67}, "bader_charge_of_the_gas's_atoms_at_its_end_e": -0.68, "reaction_energy_eV": {"r²SCAN+rVV10": -1.89, "rev-vdW-DF2": -1.42, "optB88-vdW": -1.44, "spread": "0.47 eV (25%)"}, "vibrations": "calculated", "log10_prefactor_per_second_at_250_C": 13.1, "notes_on_the_results": {"doubts": ["Its reaction energy is that of a lower form of the product, to which no way was calculated."]}}, "other_reactions": [{"equation": "BuSH → SH* + C₄H₉*", "doubts": ["Some of these results are doubtful; see the notes after them."], "r²SCAN+rVV10": {"reaction_energy_eV": -1.34}, "notes_on_the_results": {"doubts": ["At 250 °C its product mostly falls back.", "Its reaction energy is that of a lower form of the product, to which no way was calculated."]}}]}, "TiO₂": {"cell": "1.46 nm², 117 atoms before the gas, 1×1 k-points and 540 eV", "whole_molecule": {"held_by": "1 bond between its S and the face's Ti", "shortest_distances_Å": {"its S to the face's Ti": 2.7}, "bader_charge_of_the_bound_molecule_e": 0.12, "binding_energy_eV": {"r²SCAN+rVV10": -1.12, "rev-vdW-DF2": -0.98, "optB88-vdW": -1.23, "HSE06-D3(BJ)": -1.26, "ωB97M-V": -1.12, "spread": "0.28 eV (25%)"}, "vibrations": "calculated", "desorption": {"log10_prefactor_per_second_at_250_C": 17.6, "log10_rate_constant_per_second": {"r²SCAN+rVV10": [5.7, 8.0, 9.5], "rev-vdW-DF2": [7.3, 9.3, 10.6], "optB88-vdW": [4.4, 6.9, 8.6], "HSE06-D3(BJ)": [3.9, 6.6, 8.3], "ωB97M-V": [5.7, 8.0, 9.5], "spread": [3.4, 2.7, 2.3]}}}, "fastest_reaction_by_r²SCAN+rVV10_at_250_C": {"equation": "OH* + BuSH → SBu* + H₂O", "sort": "condensation of its S–H with the face's O–H group", "lengths_at_its_top_Å": {"S–H, parting": 1.69, "H–O, forming": 1.16, "Ti–S, forming": 2.51}, "desorption_barrier_of_the_by_product_eV": {"r²SCAN+rVV10": 0.74, "rev-vdW-DF2": 0.65, "optB88-vdW": 0.67, "HSE06-D3(BJ)": 0.68, "ωB97M-V": 0.65, "spread": "0.09 eV (12%)"}, "vibrations": "calculated", "log10_prefactor_per_second_at_250_C": 11.8}, "other_reactions": [{"equation": "BuSH → SBu* + H*, by S–H scission", "doubts": ["Some of these results are doubtful; see the notes after them."], "r²SCAN+rVV10": {"reaction_energy_eV": -0.82}, "notes_on_the_results": {"doubts": ["At 250 °C its product mostly falls back.", "Its product is only a shoulder just past the saddle, and no settled form of it was found."]}}]}}, "inhibitor_layers": {"Cu(111)": {"form": "a layer of C₄H₉S from BuSH, held by S–Cu bonds (BuSH → C₄H₉S* + ½ H₂)", "molecules_in_the_cell": 9, "molecules_per_nm2": 6.1, "height_Å": 7.9, "bonds_to_the_face": {"S–Cu": {"for_each_molecule": 3.0, "mean_Å": 2.31}}, "share_of_the_face_hidden_from_above": 0.97, "widest_opening_from_above_Å": 0.4, "widest_opening_with_one_missing_Å": 2.2, "energy_of_adding_the_first_eV": {"r²SCAN+rVV10": -1.59, "rev-vdW-DF2": -1.2, "optB88-vdW": -1.23, "spread": "0.39 eV (25%)"}, "loss_by_heat": {"equation": "C₄H₉S* → C₄H₉* + S*", "doubts": ["Some of these results are doubtful; see the notes after them."], "reaction_energy_eV": {"r²SCAN+rVV10": 1.39, "rev-vdW-DF2": 1.29, "optB88-vdW": 1.25, "spread": "0.14 eV (10%)"}, "vibrations": "calculated and estimated", "log10_rate_of_crossing_its_top_per_molecule_per_second": {"r²SCAN+rVV10": [-5.1, -1.6, 0.7], "rev-vdW-DF2": [-3.7, -0.5, 1.7], "optB88-vdW": [-3.4, -0.3, 1.9], "spread": [1.7, 1.3, 1.2]}, "notes_on_the_results": {"doubts": ["By r²SCAN+rVV10 at 250 °C its product mostly falls back, so its rate of crossing is an upper limit on its decomposing by this path.", "In C₄H₉S* → C₄H₉* + S* nothing was followed to the gas. Its products lie where the path ended, which may be far above their lowest places. So the molecule may decompose nearly as fast as it crosses that top."]}}, "loss_by_H₂O": {"equation": "C₄H₉S* + H₂O → BuSH + OH*", "doubts": ["Some of these results are doubtful; see the notes after them."], "reaction_energy_with_the_by_product_in_the_gas_eV": {"r²SCAN+rVV10": 1.75, "rev-vdW-DF2": 1.65, "optB88-vdW": 1.76, "spread": "0.11 eV (6%)"}, "the_same_with_the_product_settled_to_a_lower_form_which_the_rates_do_not_use_eV": {"r²SCAN+rVV10": 1.51, "rev-vdW-DF2": 1.42, "optB88-vdW": 1.52, "spread": "0.10 eV (7%)"}, "vibrations": "calculated", "notes_on_the_results": {"doubts": ["A stretch of its way has no located saddle, and a higher one may lie there.", "This is of H₂O's binding. No bound state of the whole molecule was found."]}}}, "TiO₂": {"form": "a layer of C₄H₉S from BuSH, held by S–Ti bonds, in place of some of the face's OH (BuSH + OH* → C₄H₉S* + H₂O)", "molecules_in_the_cell": 4, "molecules_per_nm2": 2.7, "bonds_to_the_face": {"S–Ti": {"for_each_molecule": 1.2, "mean_Å": 2.4}}, "share_of_the_face_hidden_from_above": 0.84, "widest_opening_from_above_Å": 2.0, "widest_opening_with_one_missing_Å": 4.2, "face's_protons_left_in_the_cell": {"O–H": 2}, "energy_of_adding_the_first_eV": {"r²SCAN+rVV10": -0.16, "rev-vdW-DF2": -0.13, "optB88-vdW": -0.3, "HSE06-D3(BJ)": -0.4, "ωB97M-V": -0.14, "spread": "0.27 eV (169%)"}, "loss_by_heat": {"equation": "C₄H₉S* + H* → BuSH", "doubts": ["Some of these results are doubtful; see the notes after them."], "reaction_energy_with_the_by_product_in_the_gas_eV": {"r²SCAN+rVV10": 0.76, "rev-vdW-DF2": 0.59, "optB88-vdW": 0.85, "HSE06-D3(BJ)": 0.9, "ωB97M-V": 0.78, "spread": "0.31 eV (41%)"}, "vibrations": "calculated", "log10_rate_per_molecule_per_second": {"r²SCAN+rVV10": [3.9, 5.6, 6.7], "rev-vdW-DF2": [4.8, 6.3, 7.3], "optB88-vdW": [3.4, 5.2, 6.4], "HSE06-D3(BJ)": [4.8, 6.1], "ωB97M-V": [1.3, 3.5, 5.0]}, "notes_on_the_results": {"doubts": ["A stretch of its way has no located saddle, and a higher one may lie there.", "The step C₄H₉S* + H* → BuSH uses up a cell's 2 remaining acidic H, so by itself it can take at most 2 of its 4 molecules, and only thins the layer.", "The layer is crowded, in that its weakest molecule gains 0.3 eV less than a lone one in r²SCAN+rVV10. Any one molecule's loss can relieve that, so a fast loss may only thin the layer."]}}, "loss_by_H₂O": {"equation": "C₄H₉S* + H₂O → BuSH + OH*", "doubts": ["Some of these results are doubtful; see the notes after them."], "reaction_energy_with_the_by_product_in_the_gas_eV": {"r²SCAN+rVV10": 0.15, "rev-vdW-DF2": 0.14, "optB88-vdW": 0.34, "HSE06-D3(BJ)": 0.35, "ωB97M-V": 0.17, "spread": "0.21 eV (140%)"}, "vibrations": "calculated", "notes_on_the_results": {"doubts": ["The layer is crowded, in that its weakest molecule gains 0.3 eV less than a lone one in r²SCAN+rVV10. Any one molecule's loss can relieve that, so a fast loss may only thin the layer."]}}, "notes_on_the_results": {"doubts": ["At 200 °C, with the inhibitor at 100 Pa and what it gives off at 0.1 Pa, this layer's free energy is about 0.5 eV a cell above that of a layer of 1 molecule, by r²SCAN+rVV10 and a lone molecule's thermal terms. So it would fill only with more of the inhibitor, or less of that gas."]}}}, "precursor_on_a_full_layer": {"Cu(111)": {"note": "These take the layer as given, though r²SCAN+rVV10 doesn't show it to stay at 350 °C.", "cell": "1.48 nm², with 234 atoms in the slab and its layer, 2×2 k-points and a cutoff of 510 eV", "whole_molecule": {"held_by": "no bond or hydrogen bond, going by distances", "shortest_distances_Å": {"its Hf to an inhibitor's H": 2.91}, "height_of_its_Hf_above_the_undisturbed_layer's_highest_heavy_atom_Å": 3.7, "bader_charge_of_the_bound_molecule_e": -0.02, "binding_energy_eV": {"r²SCAN+rVV10": -0.3, "rev-vdW-DF2": -0.29, "optB88-vdW": -0.44, "spread": "0.15 eV (50%)"}, "vibrations": "estimated", "desorption": {"log10_rate_constant_per_second": {"r²SCAN+rVV10": ["at once", "at once", "at once"], "rev-vdW-DF2": ["at once", "at once", "at once"], "optB88-vdW": [12.5, "at once", "at once"]}}}, "fastest_reaction_by_r²SCAN+rVV10_at_250_C": {"equation": "HfCl₄ → HfCl₃* + Cl*", "doubts": ["Its way in between the inhibitors wasn't followed all the way from the gas, and may have a higher point.", "Some of these results are doubtful; see the notes after them."], "sort": "scission of its Hf–Cl bond", "lengths_at_its_top_Å": {"Hf–Cl, parting": 3.44}, "vibrations": "from the clean face and estimated", "log10_prefactor_per_second_at_250_C": 12.7, "notes_on_the_results": {"doubts": ["Its product is a neutral HfC₄H₉SCl₃ with no bond to the face or the layer, which could desorb. That wasn't calculated, so its rate isn't that of anything's staying, and leaves out any escape before that product falls back.", "The search moved inhibitors by up to 2.3 Å across the face, and the energies include that. No barrier to those moves was calculated, so the layer may block more than this shows.", "Other bonds changed too, or an inhibitor was pushed up, and the energies include that."]}}}, "TiO₂": {"note": "These take the layer as given, though r²SCAN+rVV10 doesn't show it to stay at 150 or 250 or 350 °C.", "cell": "1.46 nm², with 165 atoms in the slab and its layer, 1×1 k-points and a cutoff of 540 eV", "not_searched": ["The clean face's reaction HfCl₄ → HfCl₃* + Cl* wasn't searched here."], "whole_molecule": {"held_by": "bonding of its Hf to the face's O, bonding of its Hf to an inhibitor's S and bonding of its Cl to the face's Ti", "shortest_distances_Å": {"its Cl to the face's Ti": 2.58, "its Hf to an inhibitor's S": 2.67, "its Hf to the face's O": 2.18}, "height_of_its_Hf_above_the_undisturbed_layer's_highest_heavy_atom_Å": -2.8, "bader_charge_of_the_bound_molecule_e": -0.11, "binding_energy_eV": {"r²SCAN+rVV10": -2.03, "rev-vdW-DF2": -1.67, "optB88-vdW": -1.89, "HSE06-D3(BJ)": -2.26, "ωB97M-V": -2.22, "spread": "0.59 eV (29%)"}, "vibrations": "estimated", "desorption": {"log10_prefactor_per_second_at_250_C": 17.8, "log10_rate_constant_per_second": {"r²SCAN+rVV10": [-6.4, -1.7, 1.4], "rev-vdW-DF2": [-2.0, 1.8, 4.3], "optB88-vdW": [-4.6, -0.3, 2.6], "HSE06-D3(BJ)": [-9.1, -3.9, -0.5], "ωB97M-V": [-8.6, -3.6, -0.1], "spread": [7.1, 5.7, 4.8]}}}, "fastest_reaction_by_r²SCAN+rVV10_at_250_C": {"doubts": ["Some of these results are doubtful; see the notes after them."], "sort": "exchange of its Cl with the face's O–H", "lengths_at_its_top_Å": {"O–H, parting": 1.68, "H–Cl, forming": 1.35, "Hf–O, forming": 2.08}, "reaction_energy_with_the_by_product_in_the_gas_eV": {"r²SCAN+rVV10": -0.47, "rev-vdW-DF2": -0.38, "optB88-vdW": -0.5, "HSE06-D3(BJ)": -0.74, "ωB97M-V": -0.59, "spread": "0.36 eV (77%)"}, "desorption_barrier_of_the_by_product_eV": {"r²SCAN+rVV10": 0.56, "rev-vdW-DF2": 0.48, "optB88-vdW": 0.59, "HSE06-D3(BJ)": 0.54, "ωB97M-V": 0.57, "spread": "0.11 eV (20%)"}, "vibrations": "from the clean face and estimated", "log10_prefactor_per_second_at_250_C": 13.1, "notes_on_the_results": {"doubts": ["Its saddle is so flat that the precursor's and the reacting atoms' vibrations show no unstable mode, so it may be only a shoulder."]}}, "other_reactions": [{"doubts": ["Some of these results are doubtful; see the notes after them."], "r²SCAN+rVV10": {"reaction_energy_with_the_by_product_in_the_gas_eV": 0.5}, "notes_on_the_results": {"doubts": ["It rises to its products, with no saddle.", "Other bonds changed too, or an inhibitor was pushed up, and the energies include that."]}}]}}, "precursor_on_a_layer_with_one_molecule_missing": {"Cu(111)": {"note": "These take the layer as given, though r²SCAN+rVV10 doesn't show it to stay at 350 °C.", "cell": "1.48 nm², with 220 atoms in the slab and its layer, 2×2 k-points and a cutoff of 510 eV", "not_searched": ["The products of scission of its Hf–Cl bond didn't keep their bonds as DFT relaxed them."], "whole_molecule": {"held_by": "no bond or hydrogen bond, going by distances", "shortest_distances_Å": {"its Hf to an inhibitor's H": 3.04}, "height_of_its_Hf_above_the_undisturbed_layer's_highest_heavy_atom_Å": 1.5, "bader_charge_of_the_bound_molecule_e": 0.01, "binding_energy_eV": {"r²SCAN+rVV10": -0.52, "rev-vdW-DF2": -0.45, "optB88-vdW": -0.69, "spread": "0.24 eV (46%)"}, "vibrations": "estimated", "desorption": {"log10_prefactor_per_second_at_250_C": 16.5, "log10_rate_constant_per_second": {"r²SCAN+rVV10": [11.6, 12.6, "at once"], "rev-vdW-DF2": [12.4, "at once", "at once"], "optB88-vdW": [9.6, 10.9, 11.8], "spread": [2.8, null, null]}}}}}, "comparison": {"about": "These are calculated steps on ideal slabs, and no forecast of whether or where a film grows, even where the methods agree. A rule that we built on such steps called 22 of 50 published cases of selective deposition rightly (44%), where always saying “no selectivity” gets 25. What follows comes from the same states as the rates above. The precursor's uptake is how often an empty site gains it for at least a second. Where the bound molecule stays that long, every collision is assumed to count, less any that a calculated saddle before that state turns back. Otherwise it's the collisions times the chance of its likeliest reaction that leaves its central atom there. It has a range where a product can fall back or carry that atom off, or where the whole molecule, if it ignored its neighbours, would fill most sites but leaves within a second, as the further step that uses that state up takes a second or no time. Where r²SCAN+rVV10 has a by-product leave within that second, its calculated exit is the further step, and gives no range. By our own criterion the inhibitor stays where a lone molecule takes the layer's form within 100 s at 100 Pa, and then can't return to the gas within a second. A form that loses an H to a metal, or an acidic one to a bare metallic nitride's N or a metal's adsorbed O (whose hop to the metal is assumed), stays instead unless it's over 0.2 eV uphill in free energy, with that H adsorbed or gone as H₂ at 0.1 Pa, and always where we lack the H's energy. The layer is then taken to be complete, unless heat removes one of its molecules, or takes one over the top of a scission on a metal (other than a β hydrogen's), within a second, which may only thin it, and the precursor then has no rate. Nor has it where a form that wouldn't last crosses such a top, or loses one of two fragments other than H, sooner than it returns to the gas. Otherwise, where no form stays the surface is taken to be clean, though a few molecules may still break there, and where only another form does, whose layer wasn't calculated, the precursor has no rate. A layer is full by our own cut-off on what a further molecule gains, and a missing molecule's site is as it was before the inhibitor came. Further bonds, cross-links and reactions of a molecule's leftover ligands are left out, and only a few sorts of loss were searched. A form that has given off a by-product is assumed not to return, though on a hydroxylated oxide it might, by taking a neighbouring OH's proton.", "the_inhibitor's_fate": {"Cu(111)": {"r²SCAN+rVV10": ["stays", "stays", "may decompose"], "rev-vdW-DF2": ["stays", "stays", "may decompose"], "optB88-vdW": ["stays", "stays", "thins or decomposes"]}, "TiO₂": {"r²SCAN+rVV10": ["is thinned by heat", "is thinned by heat", "is thinned by heat"], "rev-vdW-DF2": ["is thinned by heat", "is thinned by heat", "is thinned by heat"], "optB88-vdW": ["is thinned by heat", "is thinned by heat", "is thinned by heat"], "HSE06-D3(BJ)": ["is thinned by heat", "is thinned by heat", "is thinned by heat"], "ωB97M-V": ["is thinned by heat", "is thinned by heat", "is thinned by heat"]}}, "log10_of_the_precursor's_uptake_on_Cu(111)_over_that_on_TiO₂": {"without the inhibitor": {"r²SCAN+rVV10": ["-3.0 to 0.0", "-5.5 to 0.0", "-7.2 to 0.0"], "rev-vdW-DF2": ["-8.8 to 0.0", "-10.2 to 0.0", "-11.1 to -0.1"], "optB88-vdW": ["-8.1 to 0.0", "-9.6 to 0.0", "-10.6 to 0.0"], "spread": [5.8, 4.7, 3.9]}}, "at_250_C": {"the inhibitor": "By r²SCAN+rVV10, on Cu(111) the inhibitor stays, and on TiO₂ it is thinned by heat. On Cu(111) heat breaks up a better-held molecule of the layer in very roughly 10^2 s (C₄H₉S* → C₄H₉* + S*, +1.4 eV), though its fragments lie so high, where its path ended, that they would nearly always rejoin. What that leaves can differ from the calculated gap. On TiO₂ heat removes a better-held molecule of the layer in very roughly 10^-6 s (C₄H₉S* + H* → BuSH, +0.8 eV), but that uses up the acidic H, and so only thins it. What that leaves can differ from the calculated gap. On TiO₂ H₂O removes a better-held molecule of the layer in about 10^-5 s (C₄H₉S* + H₂O → BuSH + OH*, +0.1 eV). What that leaves can differ from the calculated gap.", "without the inhibitor": "By r²SCAN+rVV10, on Cu(111) the precursor is taken up by reacting (HfCl₄ → HfCl₃* + Cl*), at about 10^-1 s⁻¹, or at about 10^4 s⁻¹ if that product, which can fall back, is used up at once. On TiO₂ the precursor binds by 2.1 eV and stays, and is assumed to be taken up at every collision, which is an upper limit, as any barrier on its way in is left out. Its calculated uptake is left undecided between the two by all 3 methods."}}, "run_times": {"about": "Measured hours of all the calculations that this pair draws on, most of which other records share. A card is a GPU.", "programs": ["dft", "dft", "PET-MAD-S 1.6.0", "dft-python", "simple-dftd3 1.7"], "r²SCAN+rVV10": {"core_hours": 1249.25}, "rev-vdW-DF2": {"core_hours": 192.63}, "optB88-vdW": {"core_hours": 196.6}, "HSE06-D3(BJ)": {"core_hours": 40.98, "card_hours": 0.23}, "ωB97M-V": {"core_hours": 82.64, "card_hours": 0.69}, "searches, and other runs": {"core_hours": 1112.32, "card_hours": 0.26}}}